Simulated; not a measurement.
{"formula": "In7AlP8", "space_group": "F-43m", "property": "band gap", "method": {"name": "HSE06, without phonons or spin–orbit coupling, but for the values that name the coupling", "program": "dft", "known_error": "In our tests on 150 semiconductors to which it gave 1 to 4 eV, HSE06 missed the measured gap by 0.3 eV on average, and was up to about 1 eV too narrow in ionic ones."}, "notes": ["Whether the gap is direct is left open, since the calculated cell is nearly 8 copies of a smaller one, whose bands it folds together."], "values": {"band_gap_eV": 1.7, "gap_type": null, "least_direct_gap_eV": null, "band_gap_with_spin_orbit_eV": 1.67}, "structure": {"cell": {"a": 11.663}, "sites": [["In", "4a", 0, 0, 0], ["In", "24g", 0.0006, 0.25, 0.25], ["Al", "4b", 0.5, 0.5, 0.5], ["P", "16e", 0.3806, 0.3806, 0.3806], ["P", "16e", 0.875, 0.875, 0.875]], "relaxed_in": "r²SCAN+rVV10", "starting_structure": "an ordered model of a disordered alloy, made by putting other elements into a structure from the Materials Project or the Crystallography Open Database and relaxing it with the learned potential PET-OMat"}, "ground_state": {"method": "r²SCAN+rVV10", "program": "dft", "energy_above_hull_meV_per_atom": 9, "band_gap_eV": 1.35, "magnetic_order": "none"}, "notes_on_the_results": {"notes": ["The gap with spin–orbit coupling is HSE06's, less the 0.03 eV that the coupling takes from the gap in r²SCAN on this structure."]}, "run_times": {"this_property": ["HSE06 single point (16 atoms, 4×4×4 k-mesh): 32 s on 16 vCPUs (AMD EPYC).", "r²SCAN single point, 2 runs (16 atoms): 6 s (3×3×3 k-mesh) and 10 s (5×5×5 k-mesh) on 4 vCPUs (AMD EPYC).", "r²SCAN single point with band energies, 2 runs (16 atoms, 3×3×3 k-mesh): 11 s (bands at 2 k-points) and 14 s (bands at 22 k-points) on 4 vCPUs (AMD EPYC).", "r²SCAN+SOC single point with band energies (16 atoms, 3×3×3 k-mesh, with a search for the band edges over many further k-points): 30 s on 16 vCPUs (AMD EPYC).", "Together these used 19 vCPU-minutes.", "Of these, the runs added for a study of the band edges with spin–orbit coupling (methods run: r²SCAN, r²SCAN+SOC) used 11 vCPU-minutes.", "A calculation may also rest on runs that weren't added for it."]}}